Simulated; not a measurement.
{"property": "binding energies and charge levels of a defect pair", "host": "rutile GeO₂", "formula": "GeO2", "space_group": "P4_2/mnm", "defect": "N on a site of O next to N on a site of O", "symbol": "N_O–N_O", "method": "The defects' values and the gaps are calculated by DFT, and not measured. The main ones are the hybrid HSE06's, with PBE0's and r²SCAN's beside them where those were obtained. The program is the DFT code, a plane-wave PAW code, at 420 eV, with one mean-value k-point in each supercell. In every functional the cell is held at r²SCAN's lattice, and the host's sites and the distances between them are r²SCAN's. At each charge r²SCAN relaxed many starts in the small cell (sites, bonds made or broken, spins and random moves), and the best of those in the main cell. HSE06 then relaxed the best few at the charges that might be stable, with further starts where a carrier might settle on one atom. PBE0, whose gap is wider, relaxed HSE06's lowest states again. Charged cells have Kumagai and Oba's correction (Phys. Rev. B 89, 195205), by our own code, with the static permittivity. Band edges are the perfect crystal's in the same functional, a hybrid's from a coarse mesh plus r²SCAN's change to a fine one, and they aren't shifted to the measured gap. As a check of the size, r²SCAN's lowest structures were relaxed again in the large cell. There is no spin–orbit coupling, dispersion term or vibrational energy. Each run's spin is collinear and fixed. Open shells with no net spin were tried only on dangling bonds in a covalent crystal, or where some moments had turned over by themselves. Holes on separate anions were mostly tried only with parallel spins, so their net spin is undecided.", "known_error": "Against 60 measured levels of pairs, most of them in Si and none a deep one in an oxide, this method's HSE06 missed by 0.09 eV on average and by at most 0.42, so close levels or spins may be in the wrong order, and 14 of the 60 came out metastable or at or beyond a band's edge. Against 18 measured binding energies HSE06 missed by 0.21 eV on average and by at most 0.74, nearly always binding too strongly. Other functionals' values weren't checked against measurements. Levels in wide-gap oxides and nitrides are probably less sure, since they move with the share of exact exchange. The large cell moved about 95% of r²SCAN's levels and bindings by 0.09 eV or less, though it tends to move a layered host's further. Searching 61 defects again, with three times the random moves, found a lower state in HSE06 for 5 of them, by 0.2 to 0.5 eV, and at 7 of 183 stable charges.", "definitions": "The two parts are nearest neighbours of their kinds of site, and an interstitial lies beside its partner or on an atom beside it. A binding energy is the separate parts' energy less the pair's, so it's positive where they attract. At a fixed charge the parts share it in the cheapest way that their counted states allow, which may leave a hole (h⁺) or an electron (e⁻) to the crystal. At a given Fermi level each has its own stable charge, and electrons come and go at that level. A neutral defect is the lowest of its neutral state and its charged ones with their carriers given to the crystal, at the band's edge or self-trapped. Each charge has the lowest sites, shape and spin that were found for it, so a level may join states on unlike sites. Levels are thermodynamic. Stable charges, structures and unlabelled values are HSE06's. A level at or just beyond an edge is of a localised state, and may lie inside the real gap, above all where HSE06's is too narrow. Another functional's values are for the same charges, from its own valence band, and may lie outside its own gap. They're left out where no such state was obtained in it, or its lowest isn't counted. A state isn't counted if a carrier has over 30% of its weight spread on the far half of the atoms, so shallow, hydrogen-like levels are missing, and such a donor or acceptor shows as charged across the gap. Nor is one in which the host breaks down at an extreme charge, by joining its anions with more holes than the parts bring or by further atoms leaving their sites, though most that have a milder charge's shape do count, as do most pairs with v_O at +2. Such states weren't searched in full. A state's energy is its cell's less the perfect cell's, with its electrons exchanged at the valence band's top and no reservoir for its atoms. Its nearest atoms are in Å from its middle. An atom's moment is the spin in its share of the cell, which can be a neighbour's dangling bond's. A small v is a vacancy.", "notes_with_values_in_HSE06_unless_they_name_another_method": ["Some of these results are doubtful; see the notes after them."], "band_gap_eV": {"HSE06": 3.74, "PBE0": 4.47, "r2SCAN": 2.52}, "binding_energies": {"at_fixed_charge": [{"reaction": "N_O(0) + N_O(+4) → N_O–N_O(+4)", "binding_eV": {"HSE06": 3.02, "PBE0": 3.03}}, {"reaction": "N_O(0) + N_O(+3) → N_O–N_O(+3)", "doubt": "Undecided, since in HSE06 it would move by -0.7 eV with the rearranged states that aren't counted.", "binding_eV": {"HSE06": 2.77, "PBE0": 2.78}}, {"reaction": "N_O(0) + N_O(+2) → N_O–N_O(+2)", "binding_eV": {"HSE06": 2.33, "PBE0": 2.32, "r2SCAN": 2.18, "r2SCAN_in_the_large_cell": 2.25}}, {"reaction": "N_O(0) + N_O(0) → N_O–N_O(0)", "binding_eV": {"HSE06": -0.01, "PBE0": -0.01, "r2SCAN": -0.01, "r2SCAN_in_the_large_cell": 0.0}}, {"reaction": "N_O(-1) + N_O(0) → N_O–N_O(-1)", "binding_eV": {"HSE06": 0.07, "PBE0": 0.07, "r2SCAN": 0.12, "r2SCAN_in_the_large_cell": 0.11}}, {"reaction": "N_O(-1) + N_O(-1) → N_O–N_O(-2)", "binding_eV": {"HSE06": -0.22, "PBE0": -0.22, "r2SCAN": -0.22, "r2SCAN_in_the_large_cell": -0.23}}], "by_fermi_level_in_HSE06": [{"fermi_level": "the valence band's top", "reaction": "N_O(+5) + N_O(+5) + 6 e⁻ → N_O–N_O(+4)", "doubt": "Undecided, since in HSE06 it would move by -1.3 eV with the rearranged states that aren't counted.", "binding_eV": {"HSE06": 1.02}}, {"fermi_level": "mid-gap", "reaction": "N_O(0) + N_O(0) → N_O–N_O(0)", "binding_eV": {"HSE06": -0.01}}, {"fermi_level": "the conduction band's bottom", "reaction": "N_O(-1) + N_O(-1) → N_O–N_O(-2)", "binding_eV": {"HSE06": -0.22}}], "between_neutral_defects_in_HSE06": {"binding_eV": {"HSE06": -0.01}, "with_their_carriers_in_the_crystal": []}, "further_apart_in_r2SCAN": {"charge": -2, "about": "Some pairings beyond nearest neighbours, on the nearest pair's kinds of site, each relaxed once at its spin, with no search. A negative energy means that it's bound more strongly.", "pairings": [{"sites_apart_Å": 3.76, "energy_above_the_nearest_pair_eV": {"r2SCAN": 0.07}}, {"sites_apart_Å": 3.82, "energy_above_the_nearest_pair_eV": {"r2SCAN": 0.15}}, {"sites_apart_Å": 4.3, "energy_above_the_nearest_pair_eV": {"r2SCAN": -0.01}}, {"sites_apart_Å": 4.41, "energy_above_the_nearest_pair_eV": {"r2SCAN": 0.02}}]}}, "stable_charges_in_HSE06": [4, 3, 2, 0, -1, -2], "charge_transition_levels": [{"transition": "(+4/+3)", "above_valence_band_eV": {"HSE06": 0.71, "PBE0": 1.11}, "below_conduction_band_in_HSE06_eV": 3.03}, {"transition": "(+3/+2)", "above_valence_band_eV": {"HSE06": 0.99, "PBE0": 1.38, "r2SCAN": 0.14, "r2SCAN_in_the_large_cell": 0.19}, "below_conduction_band_in_HSE06_eV": 2.75}, {"transition": "(+2/0)", "above_valence_band_eV": {"HSE06": 1.45, "PBE0": 1.84, "r2SCAN": 0.37, "r2SCAN_in_the_large_cell": 0.43}, "below_conduction_band_in_HSE06_eV": 2.29}, {"transition": "(0/-1)", "above_valence_band_eV": {"HSE06": 2.15, "PBE0": 2.55, "r2SCAN": 1.28, "r2SCAN_in_the_large_cell": 1.29}, "below_conduction_band_in_HSE06_eV": 1.59}, {"transition": "(-1/-2)", "above_valence_band_eV": {"HSE06": 2.53, "PBE0": 2.92, "r2SCAN": 1.75, "r2SCAN_in_the_large_cell": 1.74}, "below_conduction_band_in_HSE06_eV": 1.21}], "levels_of_metastable_charges_between": [{"transition": "(+2/+1)", "above_valence_band_eV": {"HSE06": 1.63, "r2SCAN": 0.62}, "below_conduction_band_in_HSE06_eV": 2.11}, {"transition": "(+1/0)", "above_valence_band_eV": {"HSE06": 1.27, "r2SCAN": 0.13}, "below_conduction_band_in_HSE06_eV": 2.47}], "parts_alone": {"N_O": {"stable_charges_in_HSE06": [5, 4, 0, -1], "charge_transition_levels": [{"transition": "(+5/+4)", "above_valence_band_eV": {"HSE06": 0.22, "PBE0": 0.61, "r2SCAN": -0.86, "r2SCAN_in_the_large_cell": -0.71}, "below_conduction_band_in_HSE06_eV": 3.52}, {"transition": "(+4/0)", "above_valence_band_eV": {"HSE06": 0.39, "PBE0": 0.78, "r2SCAN": -0.62, "r2SCAN_in_the_large_cell": -0.59}, "below_conduction_band_in_HSE06_eV": 3.35}, {"transition": "(0/-1)", "above_valence_band_eV": {"HSE06": 2.24, "PBE0": 2.63, "r2SCAN": 1.41, "r2SCAN_in_the_large_cell": 1.4}, "below_conduction_band_in_HSE06_eV": 1.5}], "levels_of_metastable_charges_between": [{"transition": "(+4/+3)", "above_valence_band_eV": {"HSE06": 0.45, "PBE0": 0.85}, "below_conduction_band_in_HSE06_eV": 3.29}, {"transition": "(+3/+2)", "above_valence_band_eV": {"HSE06": 0.54, "PBE0": 0.93}, "below_conduction_band_in_HSE06_eV": 3.2}, {"transition": "(+2/+1)", "above_valence_band_eV": {"HSE06": 0.6, "PBE0": 1.0}, "below_conduction_band_in_HSE06_eV": 3.14}]}}, "states": [{"method": "HSE06", "charge": 4, "stable_for_fermi_levels_eV": [0.0, 0.71], "net_spin_μB": 0, "structure": "One N lies 0.40 Å from a 3-fold site of O, with 1 N at 1.10 Å, 3 Ge at 2.21 to 2.39 Å and 7 O at 2.40 to 2.82 Å. One N lies between the sites, with 1 N at 1.10 Å, 5 O at 2.23 to 2.54 Å and 4 Ge at 2.40 to 2.88 Å. A 3-fold site of O is empty, 2.45 Å from the N and 1.49 Å from the N. Those two atoms are 1.10 Å apart.", "energy_eV": {"HSE06": 365.951}, "of_which_Kumagai_Oba_correction_eV": 2.227, "nearest_atoms": ["N -0.87 0.17 0.75", "N -0.09 0.30 -0.02", "Ge 0.00 -1.43 -2.32", "Ge 2.49 1.07 -0.74", "O -0.56 -2.00 -0.66", "Ge -2.22 1.00 2.29", "O -0.83 2.26 -0.76", "O 1.46 1.75 0.68", "Ge 0.20 -1.88 0.94", "Ge -2.32 1.05 -0.93", "O 0.94 -0.62 2.11", "O -1.26 0.04 -2.18", "O -0.77 2.22 2.12", "O -2.90 1.68 0.69", "O 3.05 -0.02 0.64", "O 3.09 0.00 -2.12", "O 1.41 1.67 -2.11", "O 1.45 -2.62 -2.15"], "next_state_found": {"method": "HSE06", "higher_by_eV": {"HSE06": 0.08}, "net_spin_μB": 0, "structure": "One N lies 0.85 Å from a 3-fold site of O, with 1 N at 1.09 Å, 7 O at 2.27 to 2.78 Å and 3 Ge at 2.33 to 2.58 Å. One N lies 0.94 Å from a 3-fold site of O, with 1 N at 1.09 Å, 3 Ge at 2.27 to 2.82 Å and 7 O at 2.27 to 2.82 Å. Those two atoms are 1.09 Å apart."}}, {"method": "HSE06", "charge": 3, "stable_for_fermi_levels_eV": [0.71, 0.99], "net_spin_μB": 1, "structure": "One N lies 0.36 Å from a 3-fold site of O, with 1 N at 1.16 Å, 3 Ge at 1.98 to 2.38 Å and 3 O at 2.44 to 2.57 Å. One N lies between the sites, with 1 N at 1.16 Å, 1 Ge at 1.92 Å and 3 O at 2.32 to 2.43 Å. A 3-fold site of O is empty, 2.44 Å from the N and 1.30 Å from the N. Those two atoms are 1.16 Å apart. Its largest moments, in μB, are 0.38 on N and 0.33 on N.", "energy_eV": {"HSE06": 366.657}, "of_which_Kumagai_Oba_correction_eV": 1.282, "nearest_atoms": ["N -1.01 0.32 0.56", "N 0.02 0.05 0.10", "Ge 0.26 -1.65 0.98", "Ge -2.23 1.13 -0.78", "Ge -0.01 -1.35 -2.24", "Ge 2.50 1.16 -0.66", "Ge -2.17 1.08 2.32", "O -0.60 -2.07 -0.63", "O 1.46 1.81 0.74", "O 1.00 -0.48 2.27", "O -0.80 2.40 -0.69", "O -2.94 1.83 0.79", "O -1.22 0.12 -2.12", "O 3.09 0.08 0.72", "O -0.74 2.29 2.18", "O 3.11 0.09 -2.04", "O 1.44 1.77 -2.04", "O 1.47 -2.52 -2.07"], "next_state_found": {"method": "HSE06", "higher_by_eV": {"HSE06": 0.06}, "net_spin_μB": 1, "structure": "One N lies 0.35 Å from a 3-fold site of O, with 1 N at 1.17 Å, 3 Ge at 2.05 to 2.42 Å and 4 O at 2.46 to 2.58 Å. One N lies between the sites, with 1 N at 1.17 Å, 3 Ge at 2.12 to 2.74 Å and 5 O at 2.34 to 2.55 Å. A 3-fold site of O is empty, 2.52 Å from the N and 1.40 Å from the N. Those two atoms are 1.17 Å apart. Its largest moments, in μB, are 0.57 on N and 0.14 on N."}}, {"method": "HSE06", "charge": 2, "stable_for_fermi_levels_eV": [0.99, 1.45], "net_spin_μB": 0, "structure": "One N lies 0.36 Å from a 3-fold site of O, with 1 N at 1.22 Å, 3 Ge at 1.87 to 2.41 Å and 1 O at 2.42 Å. One N lies between the sites, with 1 N at 1.22 Å, 1 Ge at 1.81 Å and 1 O at 2.23 Å. A 3-fold site of O is empty, 2.48 Å from the N and 1.28 Å from the N. Those two atoms are 1.22 Å apart.", "energy_eV": {"HSE06": 367.645}, "of_which_Kumagai_Oba_correction_eV": 0.589, "nearest_atoms": ["N -1.04 0.37 0.55", "N -0.01 -0.06 0.06", "Ge 0.36 -1.53 1.05", "Ge -2.14 1.19 -0.71", "Ge 0.01 -1.25 -2.13", "Ge -2.03 1.06 2.29", "Ge 2.55 1.21 -0.61", "O -0.56 -2.12 -0.61", "O -2.89 1.90 0.83", "O -0.72 2.49 -0.66", "O -1.22 0.17 -2.12", "O 1.51 1.85 0.79", "O 3.14 0.13 0.77", "O 3.17 0.15 -1.99", "O 1.08 -0.40 2.37", "O 1.54 -2.45 -2.01", "O 1.51 1.84 -2.00", "O -0.66 2.36 2.22"], "next_state_found": {"method": "HSE06", "higher_by_eV": {"HSE06": 0.2}, "net_spin_μB": 2, "structure": "One N lies between the sites, with 1 N at 1.28 Å, 2 Ge at 1.90 to 2.20 Å and 2 O at 2.42 to 2.46 Å. One N lies 0.39 Å from a 3-fold site of O, with 1 N at 1.28 Å, 3 Ge at 2.00 to 2.26 Å and 3 O at 2.49 to 2.56 Å. A 3-fold site of O is empty, 1.16 Å from the N and 2.43 Å from the N. Those two atoms are 1.28 Å apart. Its largest moments, in μB, are 0.87 on N and 0.70 on N."}}, {"method": "HSE06", "charge": 1, "stable_for_fermi_levels_eV": null, "net_spin_μB": 1, "structure": "One N lies 0.90 Å from a 3-fold site of O, with 1 N at 1.44 Å, 2 Ge at 1.91 to 1.93 Å and 2 O at 2.44 to 2.46 Å. One N lies 0.40 Å from a 3-fold site of O, with 1 N at 1.44 Å, 3 Ge at 1.92 to 2.08 Å and 1 O at 2.40 Å. Those two atoms are 1.44 Å apart. Its largest moments, in μB, are 0.70 on N and 0.11 on N.", "energy_eV": {"HSE06": 369.275}, "of_which_Kumagai_Oba_correction_eV": 0.138}, {"method": "HSE06", "charge": 0, "stable_for_fermi_levels_eV": [1.45, 2.15], "net_spin_μB": 2, "structure": "One N lies on a 3-fold site of O, with 3 Ge at 1.91 to 1.93 Å and 1 O at 2.46 Å. One N lies on a 3-fold site of O, with 3 Ge at 1.91 to 1.93 Å and 1 O at 2.46 Å. Those two atoms are 3.19 Å apart. Its largest moments, in μB, are 0.89 on N and 0.89 on N.", "energy_eV": {"HSE06": 370.544}, "of_which_Kumagai_Oba_correction_eV": 0, "nearest_atoms": ["N -0.87 1.34 0.00", "N 0.87 -1.34 0.00", "Ge 0.01 2.22 1.45", "Ge -0.02 -2.22 1.45", "Ge 0.02 2.22 -1.45", "Ge -0.02 -2.22 -1.45", "Ge -2.24 -0.02 0.00", "Ge 2.24 0.02 0.00", "O -0.88 -3.08 0.00", "O 0.88 3.08 0.00"], "next_state_found": {"method": "HSE06", "higher_by_eV": {"HSE06": 0.75}, "net_spin_μB": 0, "structure": "One N lies 0.72 Å from a 3-fold site of O, with 1 N at 1.60 Å and 2 Ge at 1.84 to 1.86 Å. One N lies 0.42 Å from a 3-fold site of O, with 1 N at 1.60 Å, 3 Ge at 1.91 to 1.97 Å and 1 O at 2.48 Å. Those two atoms are 1.60 Å apart."}}, {"method": "HSE06", "charge": -1, "stable_for_fermi_levels_eV": [2.15, 2.53], "net_spin_μB": 1, "structure": "One N lies on a 3-fold site of O, with 3 Ge at 1.90 to 1.92 Å and 1 O at 2.48 Å. One N lies on a 3-fold site of O, with 3 Ge at 1.82 to 1.83 Å. Those two atoms are 2.70 Å apart. Its largest moments, in μB, are 0.84 on N.", "energy_eV": {"HSE06": 372.697}, "of_which_Kumagai_Oba_correction_eV": 0.127, "nearest_atoms": ["N -0.25 -1.12 0.71", "N 0.25 1.12 -0.71", "Ge 1.07 1.95 0.68", "Ge 1.08 1.93 -2.12", "Ge -1.06 -0.17 -0.74", "Ge -1.11 -0.22 2.16", "Ge 1.12 -2.45 0.71", "O 1.99 2.85 -0.72", "O -2.01 0.62 0.74"], "next_state_found": {"method": "HSE06", "higher_by_eV": {"HSE06": 0.16}, "net_spin_μB": 1, "structure": "One N lies on a 3-fold site of O, with 3 Ge at 1.89 to 1.93 Å. One N lies on a 3-fold site of O, with 3 Ge at 1.82 to 1.83 Å. Those two atoms are 2.49 Å apart. Its largest moments, in μB, are 0.87 on N."}}, {"method": "HSE06", "charge": -2, "stable_for_fermi_levels_eV": [2.53, 3.74], "net_spin_μB": 0, "structure": "One N lies on a 3-fold site of O, with 3 Ge at 1.82 Å. One N lies on a 3-fold site of O, with 3 Ge at 1.82 Å. Those two atoms are 3.20 Å apart.", "energy_eV": {"HSE06": 375.225}, "of_which_Kumagai_Oba_correction_eV": 0.512, "nearest_atoms": ["N 0.85 1.36 0.00", "N -0.85 -1.36 0.00", "Ge 0.02 2.17 1.40", "Ge -0.02 -2.16 1.40", "Ge -0.02 -2.16 -1.40", "Ge 0.02 2.16 -1.40", "Ge -2.13 -0.06 0.00", "Ge 2.13 0.06 0.00", "O 0.88 -3.10 0.00", "O -0.88 3.10 0.00"], "next_state_found": {"method": "HSE06", "higher_by_eV": {"HSE06": 0.16}, "net_spin_μB": 0, "structure": "One N lies on a 3-fold site of O, with 3 Ge at 1.80 to 1.82 Å. One N lies on a 3-fold site of O, with 3 Ge at 1.80 to 1.82 Å. Those two atoms are 2.90 Å apart."}}], "search": {"charges_tried": [-4, -3, -2, -1, 0, 1, 2, 3, 4, 5, 6], "r2SCAN_relaxations_in_the_small_cell": 582, "r2SCAN_relaxations_in_the_main_cell": 52, "HSE06_relaxations": 29}, "host_crystal": {"lattice": "relaxed in r²SCAN", "primitive_cell_Å": ["0.0000 0.0000 2.8698", "4.4105 0.0000 0.0000", "0.0000 4.4105 0.0000"], "atoms_Å": ["Ge 0.0000 0.0000 0.0000", "Ge 2.2052 2.2052 1.4349", "O 1.3496 1.3496 0.0000", "O 3.0609 3.0609 0.0000", "O 0.8556 3.5549 1.4349", "O 3.5549 0.8556 1.4349"], "static_permittivity_in_r2SCAN_xx_yy_zz": [14.1, 14.1, 10.4], "supercells": {"small": {"atoms": 84, "nearest_image_Å": 9.7}, "main": {"atoms": 144, "nearest_image_Å": 12.3, "matrix": [[3, 0, 2], [-3, 2, 0], [-3, 0, 2]], "k_point": [0.23, -0.23, 0.25]}, "large": {"atoms": 360, "nearest_image_Å": 16.4}}}, "notes_on_the_results": {"notes_with_values_in_HSE06_unless_they_name_another_method": ["N_O–N_O(+4) has a state in which atoms of the host have joined or left their sites, which isn't counted, whether the host or a guest holds the further holes. It would lie under the less positive charges for a Fermi level below 1.32 eV. The state that is given lies 0.95 eV above it.", "N_O–N_O(+5) has a state in which atoms of the host have joined or left their sites, which isn't counted, whether the host or a guest holds the further holes. It would lie under the less positive charges for a Fermi level below 0.52 eV.", "N_O(+5) is metastable: in r²SCAN the same atoms are 0.96 eV lower as another defect, which isn't counted and wasn't itself searched. There: One Ge lies between the sites, with 4 O at 1.73 to 1.83 Å and 1 N at 2.06 Å. One N lies 0.75 Å from a 6-fold site of Ge, with 2 O at 1.24 Å and 1 Ge at 2.06 Å. A 3-fold site of O is empty, 2.85 Å from the Ge and 1.83 Å from the N. Those two atoms are 2.06 Å apart.", "N_O(+5) moves, in r²SCAN, by -0.27 eV in the large cell, so its energy isn't converged with the size.", "N_O(+5) has a charge correction of 3.3 eV, so its energy is less sure.", "N_O(+5) fits a point charge poorly, so its correction may be off by 0.2 eV, by a rough estimate.", "N_O(+3) has a state in which atoms of the host have joined or left their sites, which isn't counted, whether the host or a guest holds the further holes. It would lie under the less positive charges for a Fermi level below 0.60 eV.", "N_O(+4) has a state in which atoms of the host have joined or left their sites, which isn't counted, whether the host or a guest holds the further holes. It would lie under the less positive charges for a Fermi level below 0.64 eV. The state that is given lies 0.99 eV above it.", "N_O(+5) has a state in which atoms of the host have joined or left their sites, which isn't counted, whether the host or a guest holds the further holes. It would lie under the less positive charges for a Fermi level below 0.58 eV. The state that is given lies 1.11 eV above it."]}, "run_times": ["search of many r²SCAN relaxations, four at a time, in the small cell, 12 runs (84 atoms): 572 to 1,613 s each on 16 vCPUs (AMD EPYC).", "r²SCAN relaxation, in the main cell, 58 runs: 38 to 279 s each on 8 vCPUs (AMD EPYC, Intel Xeon).", "HSE06 band edges, in the primitive cell (6 atoms): 9 s on 32 vCPUs (AMD EPYC).", "r²SCAN band edges, in the primitive cell, 2 runs (6 atoms): 5 to 11 s each on 32 vCPUs (AMD EPYC).", "HSE06 relaxation, in the main cell, 30 runs: 5 to 20 s each on one H100.", "r²SCAN relaxation, in the large cell, 7 runs: 5 to 15 s each on one H100.", "PBE0 relaxation, in the main cell, 7 runs: 5 to 8 s each on one H100.", "PBE0 band edges, in the primitive cell (6 atoms): 12 s on 32 vCPUs (AMD EPYC)."]}